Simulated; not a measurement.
{"formula": "HfRhCuSn", "space_group": "F-43m", "property": "surface energy and work function", "of": {"face": "(1 1 1)", "terminations": ["half a plane of Sn, with Rh at 0.93 Å beneath it as cut", "half a plane of Sn, with Cu at 0.93 Å beneath it as cut"]}, "method": {"name": "r²SCAN on a slab", "program": "dft", "known_error": "In our r²SCAN tests, work functions were 0.2 eV too low on average and up to 0.7 (37 faces of 16 crystals), and five elements' mean surface energies within 21% of measurement; compounds' are untested."}, "notes": ["The surface stress is rough: in our test on one face of a metal, it went from 0.8 to 1.9 N/m with the mesh and the thickness.", "The cut leaves half of one plane on each side, and a face that ends in a whole plane can have very different values.", "The cut breaks 16.8 Hf–Sn (3.21 Å), 16.8 Rh–Cu (3.21 Å), 11.2 Cu–Sn (2.78 Å), 11.2 Rh–Sn (2.78 Å), 5.6 Hf–Cu (2.78 Å) and 5.6 Hf–Rh (2.78 Å) bonds per nm², for the two new faces together.", "The slab's two sides differ, so its energy and stress are their means, and any pair of numbers is in the order of the terminations.", "The slab is bare and stoichiometric. A learned potential (PET-OMat) chose its cut and starting positions, from which r²SCAN relaxed it, with its middle held. A reconstruction may have been missed, and no other thickness was tried.", "The values leave out spin–orbit coupling."], "structure": {"cell": {"a": 6.412}, "sites": [["Hf", "4a", 0, 0, 0], ["Rh", "4c", 0.25, 0.25, 0.25], ["Cu", "4d", 0.75, 0.75, 0.75], ["Sn", "4b", 0.5, 0.5, 0.5]], "relaxed_in": "r²SCAN", "starting_structure": "a calculated one from the Open Quantum Materials Database", "slab": {"atoms": 32, "thickness_A": 14.8, "surface_cell": {"a": 4.53, "b": 7.85, "gamma": 90.0}}}, "values": {"mean_surface_energy_J_per_m2": 1.59, "work_function_eV": [4.69, 4.86], "mean_tensile_surface_stress_averaged_over_directions_N_per_m": 2.3, "outer_atoms_move_out_from_slab_middle_A": [{"Sn": -0.11}, {"Sn": -0.16}]}, "ground_state": {"method": "r²SCAN", "program": "dft", "energy_above_hull_meV_per_atom": 53, "magnetic_order": "none"}, "notes_on_the_results": {"notes": ["Another cut of this face gives 1.58 J/m², as the mean of its two sides."]}, "run_times": {"this_property": ["The learned potential PET-OMat, first guess at the structure, which DFT may not use (4 atoms): 7 s on 4 vCPUs (AMD EPYC).", "The learned potential PET-OMat, screening and relaxations of candidate slabs, 3 runs (at most 112 atoms): from 29 s (1 face) to 87 s (8 faces) on 16 vCPUs (AMD EPYC), summing to 2.7 min.", "r²SCAN relaxation in a fixed cell, 5 runs (cell with vacuum): from 26 s (16 atoms, 64 k-points, 5 steps) to 2.5 min (32 atoms, 40 k-points, 7 steps) on 16 vCPUs, summing to 6.7 min.", "r²SCAN single point, 4 runs (cell with vacuum): from 59 s (32 atoms, 84 k-points) to 91 s (40 atoms, 81 k-points) on 16 vCPUs, summing to 4.9 min.", "r²SCAN single point, 6 runs: from 56 s (4 atoms, 2,592 k-points) to 3.2 min (4 atoms, 3,132 k-points) on 4 vCPUs (Intel Xeon), summing to 13 min.", "Together these used 4.6 vCPU-hours.", "These runs were for 5 cuts of its faces together."]}}